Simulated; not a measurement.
{"formula": "CrMn2ZnN", "space_group": "P4/mmm", "property": "electric field gradients and quadrupole couplings", "method": {"name": "r²SCAN", "program": "dft", "known_error": "In our tests on 74 crystals, none a known magnet or with a U, 83 quadrupole couplings lay typically 10% from the measured ones, but small ones can be far off, and in four salts with nearly degenerate d orbitals Fe's Mössbauer splittings were mostly 1.6 to 3 times too large."}, "notes": ["The gradients are for atoms at rest. Vzz is the tensor's principal value of largest size. A coupling is the size of eQVzz/h, for the isotope's tabulated quadrupole moment Q (Stone, IAEA, INDC(NDS)-0833, 2021).", "The gradients are those of the magnetic state, whose order, uneven filling of the orbitals or slight distortion can give a site a gradient or an asymmetry that the structure's symmetry forbids. Where it makes a site's atoms differ, the largest is given. An NQR line leaves out the hyperfine field of that order, which would split it.", "The remaining notes are on the crystal's structure and ground state.", "A non-collinear magnetic order, of which none was calculated, may be lower.", "r²SCAN can give a metal moments that are too large, or that the real one lacks, and can choose the wrong order.", "r²SCAN's large moments on Mn made several metals' volumes over 5% too large in our tests."], "caution": "Some of these results are doubtful; see the notes after them.", "structure": {"cell": {"a": 3.987, "c": 3.878}, "sites": [["Cr", "1a", 0, 0, 0], ["Mn", "2e", 0, 0.5, 0.5], ["Zn", "1c", 0.5, 0.5, 0], ["N", "1b", 0, 0, 0.5]], "relaxed_in": "r²SCAN", "starting_structure": "a calculated one from the Alexandria database"}, "values": {"sites": {"Cr": {"Vzz_1e21_V_per_m2": -8.55, "asymmetry": 0.0, "isotope": "53Cr", "quadrupole_coupling_size_MHz": 31.0, "highest_NQR_line_MHz": 15.5}, "Mn": {"Vzz_1e21_V_per_m2": -6.21, "asymmetry": 0.28, "Vzz_axis": "at right angles to c (towards a neighbouring N)", "isotope": "55Mn", "quadrupole_coupling_size_MHz": 49.6, "highest_NQR_line_MHz": 14.6}, "Zn": {"Vzz_1e21_V_per_m2": 2.34, "asymmetry": 0.0, "isotope": "67Zn", "quadrupole_coupling_size_MHz": 6.91, "highest_NQR_line_MHz": 2.07}, "N": {"Vzz_1e21_V_per_m2": -2.38, "asymmetry": 0.0, "isotope": "14N", "quadrupole_coupling_size_MHz": 1.18, "highest_NQR_line_MHz": 0.881}}}, "ground_state": {"method": "r²SCAN", "program": "dft", "energy_above_hull_meV_per_atom": 48, "magnetic_order": "antiferromagnetic", "kind_of_order_is_decided_in_this_method": false}, "notes_on_the_results": {"notes": ["By Löwdin's projections, Mn's d orbitals hold 5.66 electrons, and dxy + dx²−y² − (dxz + dyz)/2 − dz² is +0.10, with z along the axis of Vzz. These counts move charge from anions to cations, so they compare only between sites with like neighbours, and to about 0.03 electron. A positive imbalance makes Vzz more positive, but uneven p orbitals, which aren't counted, often outweigh it.", "At Cr, Zn and N, a coarser mesh of k-points may change the gradient by up to a quarter, or by 0.04 × 10²¹ V/m² where it is small.", "The remaining notes are on the crystal's structure and ground state.", "The magnetic order is undecided, since the lowest states are too close to rank with confidence.", "In its magnetic order, a distortion shifts atoms by up to 0.07 Å, which is averaged out in the structure that is given."]}, "run_times": {"this_property": ["r²SCAN single point with electric field gradients, 2 runs (10 atoms, spin-polarised): 34 s (1,452 k-points) and 50 s (3,150 k-points) on 16 vCPUs (AMD EPYC).", "r²SCAN single point (10 atoms, 810 k-points, spin-polarised): 29 s on 16 vCPUs (AMD EPYC).", "Together these used 30 vCPU-minutes."]}}